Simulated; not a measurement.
{"formula": "ScCrPd14", "space_group": "P4/mmm", "property": "Bader charges", "method": {"name": "r²SCAN, with Bader's analysis of the density", "program": "our DFT code", "known_error": "In our tests on over 100 crystals, our DFT code's and VASP's mean charges of an element differed by 0.01 e in the median, and by about 0.3 e at most, in perchlorates, where our DFT code's match a calculation with all the electrons."}, "notes": ["Sites are numbered by element in the order of the structure's list, and are given only where an element's atoms differ by 0.05 e or more.", "A Bader charge is not an oxidation state: in a salt it's usually smaller, and in an alloy it also counts how the atoms share the space.", "Our own script averages the atoms' charges, and gives any maximum of the density on a bond between two like atoms of a non-metal or metalloid to those atoms.", "Electrons between the atoms, as in an electride, count as an atom's unless the density has a maximum there.", "The remaining notes are on the crystal's structure and ground state.", "r²SCAN puts the magnetic metals Cr, Fe and Co too low in energy beside many of their compounds, so one that has been made can seem unstable, most of all where that element is among its competing phases.", "r²SCAN can give a metal moments that are too large, or that the real one lacks, and can choose the wrong order."], "structure": {"cell": {"a": 5.53, "c": 7.882}, "sites": [["Sc", "1a", 0, 0, 0], ["Cr", "1c", 0.5, 0.5, 0], ["Pd", "1b", 0, 0, 0.5], ["Pd", "1d", 0.5, 0.5, 0.5], ["Pd", "2e", 0, 0.5, 0.5], ["Pd", "2f", 0, 0.5, 0], ["Pd", "8r", 0.2512, 0.2512, 0.2474]], "relaxed_in": "r²SCAN", "starting_structure": "a calculated one from the Alexandria database"}, "values": {"mean_charges_e": {"Sc": 1.66, "Cr": 1.04, "Pd": -0.19}, "charges_of_unlike_sites_e": {"Pd1": -0.03, "Pd2": -0.03, "Pd3": -0.04, "Pd4": -0.38, "Pd5": -0.23}, "mean_basin_volumes_Å3": {"Sc": 9.5, "Cr": 10.7, "Pd": 15.8}}, "ground_state": {"method": "r²SCAN", "program": "our DFT code", "energy_above_hull_meV_per_atom": 15, "magnetic_order": "antiferromagnetic"}, "run_times": {"this_property": ["Our DFT code, r²SCAN single point with Bader charges (32 atoms, 432 k-points, spin-polarised): 4.3 min on 16 vCPUs (Intel Xeon)."]}}